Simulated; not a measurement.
{"formula": "Ti5Si2As", "space_group": "I4/mcm", "property": "orbital make-up of the electronic states", "method": {"name": "r²SCAN, with Löwdin's projections of the states", "program": "our DFT code", "known_error": "In our tests on 61 crystals, our DFT code and VASP agreed within 0.05 eV on a centre and 1 point on a share nine times in ten, but another choice of orbitals often changes a share by 10 to 60% of itself, and typically moves a centre by 0.1 eV, or by 0.3 for an early metal's d and 0.7 for a metal's p."}, "notes": ["Our DFT code projects the states on free atoms' orbitals, made orthogonal by Löwdin's method, and our own script averages over energy, so counts and shares are approximate.", "A shell's centre is the mean energy of the middle 80% of its filled states, over all its element's atoms, and its marks are the means around their 10% and 90% points. Its count includes its share of the bonds, so a formally empty shell has one too.", "Energies are from the Fermi level, and states are counted down to −17 eV. A shell may have gaps between its marks, so its centre is a mean and needn't be a level. Weight in a distant band can pull a mark far out, and the centre too.", "Densities of states are of both spins, and are converged to about 5%, except beside narrow peaks and in dips. Those at the Fermi level are averaged over about 0.1 eV, so beside a steep edge they take in its tail.", "The rest of the states lies in shells that aren't named, such as most elements' outer s, or in no orbital, as between the atoms. Most metals' empty p shells aren't projected on, so their neighbours' counts and shares take in part of that weight."], "values": {"filled_shells": {"Ti 3d": {"electrons_per_atom": 3.0, "centre_eV": -1.42, "lower_mark_eV": -4.7, "upper_mark_eV": -0.2}, "Si 3p": {"electrons_per_atom": 3.1, "centre_eV": -3.19, "lower_mark_eV": -6.2, "upper_mark_eV": -1.5}, "As 4s": {"electrons_per_atom": 1.5, "centre_eV": -11.84, "lower_mark_eV": -12.1, "upper_mark_eV": -9.8}, "As 4p": {"electrons_per_atom": 3.9, "centre_eV": -3.93, "lower_mark_eV": -5.3, "upper_mark_eV": -2.4}}, "states_at_the_fermi_level_per_eV_per_atom": 0.85, "mean_states_per_eV_per_atom_in_ranges_from_the_fermi_level": {"−1.5 to 0 eV": 0.91, "−0.3 to 0 eV": 1.11, "0 to 0.3 eV": 0.68, "0 to 1.5 eV": 0.52}, "shares_at_the_fermi_level_percent": {"Ti 3d": 86, "Si 3p": 4, "As 4p": 1, "the rest": 9}, "states_at_the_fermi_level_per_eV_per_atom_of_its_element": {"Ti 3d": 1.17, "Si 3p": 0.14, "As 4s": 0.012, "As 4p": 0.06}}, "structure": {"cell": {"a": 6.501, "c": 11.642}, "sites": [["Ti", "4c", 0, 0, 0], ["Ti", "16l", 0.164, 0.664, 0.1495], ["Si", "8h", 0.3683, 0.8683, 0], ["As", "4a", 0, 0, 0.25]], "relaxed_in": "r²SCAN", "starting_structure": "a calculated one from the Alexandria database"}, "ground_state": {"method": "r²SCAN", "program": "our DFT code", "energy_above_hull_meV_per_atom": 15, "magnetic_order": "none"}, "notes_on_the_results": {"notes": ["Within 1.5 eV of the Fermi level the density of states, per eV and atom and averaged over about 0.1 eV, is highest (1.57) at −0.45 eV. It stays above half of that from −0.78 to +0.03 eV. Within 1.5 eV of the Fermi level it is lowest (0.18) at the lower end of that range."]}, "run_times": {"this_property": ["Our DFT code, r²SCAN single point with density of states (16 atoms, 6×6×6 k-mesh, 12×12×12 k-mesh for the density of states): 51 s on 16 vCPUs (Intel Xeon)."]}}